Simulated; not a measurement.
{"material": "amorphous SiO₂/largely crystalline HfO₂ with an oxide layer of V", "family": "dipole layers between amorphous silica and largely crystalline hafnia", "design": {"dopant": "V", "codopant": null, "share": 50}, "added_cations_1e14_per_cm2": {"V": 7.26}, "method": "Learned potentials made this structure. NEP89 quenched the two films, and PET-MAD relaxed them, and then, with every mass set to 25 u, melted the middle of the stack at 5000 K, held it at 3200 K for 4.5 ps, cooled it to 1400 K in 9 ps and then to 100 K, and relaxed it. r²SCAN at 500 eV (PAW, Γ point, dipole correction) then relaxed it for up to 12 steps, towards 0.12 eV/Å. Atoms tagged 0 stayed where the potentials put them, and those tagged 2 moved as one body. The undoped stacks' and crystalline oxides' values were calculated beforehand in the DFT code, with the same PAW files. A threshold shift is the vacuum step of a blank, which is the same stack with a layer of HfO₂, less this stack's.", "check_against_measurements": "This method missed its check: for six elements, differences between mean shifts were 0.32 V off, where 0.25 was allowed and predicting no change gives 0.44. That supports a large change's direction, and not its size. The other quantities are unchecked. No measured shift was compared for V.", "limits": "There is no silicon channel, gate metal or fixed charge, and the layer was put at the interface by hand. The potentials have no explicit long-range electrostatics. PET-MAD's energies favour large dipoles more than r²SCAN's do, so it probably exaggerates differences between layers. The slab's free faces can set its gap. The melt's height is fixed by an assumed volume for each oxide, which the added thickness mostly repeats.", "note": "This is one small glass. Its step scatters from glass to glass by 0.6 to 1.2 V, depending on the layer, so only the mean of many is a prediction. A state's shares are as the DFT code divides it among the atoms, and another division would give other shares.", "zero_of_the_shifts": "The blank only adds HfO₂ to HfO₂, which should shift nothing, yet its vacuum step lies 0.26 ± 0.05 V from that of the stack with no layer, for an unknown cause. So the zero of these shifts is unsure by about that much, and those from the blank were mostly more negative than the measured ones.", "threshold_shift_of_all_cells_V": {"mean": -0.254, "standard_error": 0.067, "cells": 125, "mean_from_the_stack_with_no_layer": 0.003}, "r2SCAN": {"vacuum_step_hafnia_less_silica_eV": -1.173, "slab_gap_eV": 1.689, "highest_filled_state_shares": {"Si": 0.0, "O": 0.95, "Hf": 0.05, "V": 0.0}, "lowest_empty_state_shares": {"Si": 0.01, "O": 0.26, "Hf": 0.01, "V": 0.71}, "threshold_shift_V": -0.432, "largest_force_left_eV_per_angstrom": 0.118, "dopants": {"V": {"effective_coordination_number": 3.69, "oxygen_bond_angstrom": 1.71, "share_of_its_oxygens_on_Si": 0.3, "share_of_its_oxygens_on_Hf": 0.3}}, "Si_O_Si_bridges": 44, "oxygens_on_one_Si": 8, "O_O_bonds": 0}, "structure_from_the_learned_potentials": {"cell_angstrom": [10.5, 10.5, 30.0], "elements": "Si Si O O Si O O Si O Si Si Si O O O O Si Si O O O O Si O O O O O Si O Si O O O O O Si O Si O Si O O O O O O O O O Si O Si Si Si Si O Si O O O O O Si Si O O O O O O Si O Hf O Hf O O O O O O O O O Hf O Hf Hf O O O O O O Hf Hf O Hf Hf O O O O O O Hf Hf O Hf Hf Hf O O Hf O Hf O O Hf O Hf O O Hf Hf O Hf O O O O O O Hf O O O O Hf O Hf O O O V O O O V V V V O O O O V O O O O O V O O O O O V O O", "tags": "0110000100011010001011010101101001010110101110000001011100011110110101012221211111212112122112121111211222211121222122222222121122211122112211111111111111111111111111111111", "positions_angstrom": [[4.136, 7.156, 6.312], [7.478, 0.521, 11.611], [7.702, 1.85, 10.71], [8.192, 3.64, 8.63], [0.783, 10.255, 5.964], [3.46, 0.611, 8.996], [5.888, 6.121, 8.531], [2.763, 6.492, 10.708], [10.328, 5.417, 7.909], [1.398, 2.364, 6.458], [1.23, 7.497, 5.883], [6.058, 9.663, 16.338], [8.178, 9.658, 10.984], [1.045, 3.868, 6.034], [2.464, 2.79, 9.882], [9.166, 0.664, 8.829], [3.33, 0.616, 7.389], [4.938, 7.411, 8.928], [9.704, 0.211, 15.031], [4.761, 0.127, 6.85], [7.635, 1.786, 15.573], [7.982, 5.566, 13.499], [5.347, 4.935, 7.509], [3.255, 0.839, 11.549], [4.253, 4.158, 8.418], [7.231, 9.07, 19.24], [7.31, 9.97, 7.065], [1.478, 6.453, 9.711], [9.048, 8.26, 10.909], [4.71, 5.647, 6.193], [8.477, 3.165, 10.162], [0.608, 2.029, 7.839], [0.932, 1.259, 5.329], [1.024, 0.609, 10.058], [3.703, 7.352, 7.871], [3.4, 5.009, 10.817], [5.804, 9.42, 7.133], [4.87, 2.818, 10.798], [8.607, 5.656, 12.005], [8.168, 1.87, 6.684], [10.476, 1.525, 9.231], [9.794, 10.191, 6.56], [4.377, 2.189, 13.398], [5.855, 0.514, 11.797], [2.134, 6.97, 12.123], [0.265, 6.257, 5.44], [1.03, 7.616, 7.513], [5.348, 8.243, 6.065], [2.071, 10.156, 6.982], [5.714, 8.797, 8.637], [7.937, 3.423, 7.057], [10.049, 2.762, 10.175], [8.584, 0.428, 7.307], [2.528, 1.184, 10.167], [3.794, 3.724, 9.94], [0.59, 7.013, 12.645], [6.418, 3.913, 6.88], [10.377, 4.962, 6.347], [2.784, 7.264, 5.455], [4.094, 7.389, 10.323], [10.296, 8.304, 11.974], [8.145, 4.393, 11.136], [7.191, 9.805, 15.196], [0.256, 6.779, 8.678], [4.653, 1.609, 11.909], [8.052, 7.048, 11.366], [2.973, 2.084, 6.759], [9.643, 7.724, 9.442], [0.846, 8.879, 5.113], [10.226, 5.718, 12.098], [8.918, 4.305, 6.102], [8.168, 0.509, 14.69], [3.638, 0.321, 24.823], [10.258, 7.318, 23.36], [6.124, 2.069, 23.059], [8.624, 5.565, 20.695], [6.122, 5.568, 23.067], [9.762, 5.515, 18.928], [1.081, 3.72, 17.391], [7.451, 7.241, 20.912], [1.808, 5.564, 19.371], [2.23, 0.312, 21.033], [0.873, 9.067, 23.067], [10.007, 9.1, 19.299], [0.87, 5.569, 23.073], [0.855, 7.428, 19.463], [10.051, 2.05, 19.32], [2.345, 2.069, 24.451], [5.999, 0.239, 19.565], [8.886, 3.817, 24.828], [8.847, 2.074, 22.864], [1.264, 9.085, 15.522], [10.005, 0.32, 21.211], [3.6, 2.076, 22.867], [10.273, 2.955, 15.264], [10.258, 3.818, 23.356], [3.388, 2.035, 20.77], [0.974, 7.242, 17.42], [0.9, 3.7, 19.483], [8.691, 2.055, 20.747], [6.123, 9.068, 23.064], [2.063, 2.023, 19.232], [10.006, 3.896, 21.148], [3.598, 9.066, 22.871], [3.636, 3.818, 24.826], [8.844, 5.568, 22.871], [2.344, 5.567, 24.456], [3.357, 9.082, 20.758], [4.746, 9.088, 19.26], [8.631, 9.066, 20.727], [2.344, 9.067, 24.455], [0.819, 0.313, 19.499], [8.887, 0.321, 24.818], [8.885, 7.318, 24.83], [7.593, 9.067, 24.452], [4.751, 5.602, 19.257], [10.261, 0.319, 23.351], [6.445, 3.817, 24.877], [3.595, 5.568, 22.87], [7.595, 2.069, 24.448], [3.635, 7.318, 24.824], [5.011, 0.319, 23.353], [6.448, 0.32, 24.877], [1.195, 3.817, 24.883], [3.31, 5.59, 20.763], [7.593, 5.567, 24.454], [5.461, 6.754, 14.51], [5.876, 3.911, 19.495], [1.198, 0.319, 24.878], [1.195, 7.32, 24.887], [6.445, 7.319, 24.88], [2.229, 3.934, 14.84], [7.485, 0.38, 20.958], [4.759, 0.275, 21.224], [5.007, 3.818, 23.352], [8.847, 9.064, 22.869], [4.763, 3.887, 21.207], [9.99, 7.215, 21.114], [0.873, 2.07, 23.064], [5.008, 7.316, 23.354], [7.467, 3.794, 20.748], [6.004, 7.396, 19.472], [4.787, 7.337, 21.168], [2.276, 3.772, 21.016], [6.141, 0.43, 17.344], [0.707, 4.113, 15.821], [9.269, 8.117, 16.236], [6.048, 8.11, 17.043], [1.978, 1.151, 14.771], [4.729, 7.618, 15.858], [3.202, 2.436, 14.744], [6.716, 5.492, 14.701], [0.82, 0.188, 15.706], [8.553, 3.567, 17.372], [2.009, 9.101, 19.201], [4.599, 9.389, 15.59], [7.433, 1.875, 18.913], [8.681, 5.208, 17.443], [3.961, 2.281, 16.106], [4.909, 2.075, 19.402], [3.541, 6.836, 16.525], [7.379, 5.715, 16.312], [7.292, 5.625, 18.894], [7.136, 2.202, 17.215], [2.249, 7.365, 21.018], [8.074, 0.736, 13.107], [6.002, 3.355, 17.337], [5.988, 4.103, 14.612], [9.972, 5.526, 16.222], [0.225, 7.552, 15.945], [0.59, 6.93, 14.244], [0.785, 0.49, 17.323]]}, "structure_after_r2SCAN": {"cell_angstrom": [10.5, 10.5, 30.0], "elements": "Si Si O O Si O O Si O Si Si Si O O O O Si Si O O O O Si O O O O O Si O Si O O O O O Si O Si O Si O O O O O O O O O Si O Si Si Si Si O Si O O O O O Si Si O O O O O O Si O Hf O Hf O O O O O O O O O Hf O Hf Hf O O O O O O Hf Hf O Hf Hf O O O O O O Hf Hf O Hf Hf Hf O O Hf O Hf O O Hf O Hf O O Hf Hf O Hf O O O O O O Hf O O O O Hf O Hf O O O V O O O V V V V O O O O V O O O O O V O O O O O V O O", "tags": "0110000100011010001011010101101001010110101110000001011100011110110101012221211111212112122112121111211222211121222122222222121122211122112211111111111111111111111111111111", "positions_angstrom": [[4.136, 7.156, 6.312], [7.523, 0.537, 11.542], [7.671, 1.859, 10.624], [8.192, 3.64, 8.63], [0.783, 10.255, 5.964], [3.46, 0.611, 8.996], [5.888, 6.121, 8.531], [2.778, 6.481, 10.68], [10.328, 5.417, 7.909], [1.398, 2.364, 6.458], [1.23, 7.497, 5.883], [6.32, 9.81, 16.209], [8.208, 9.664, 10.942], [1.045, 3.868, 6.034], [2.471, 2.789, 9.891], [9.166, 0.664, 8.829], [3.33, 0.616, 7.389], [4.938, 7.411, 8.928], [9.95, 0.364, 14.857], [4.761, 0.127, 6.85], [7.898, 1.924, 15.446], [8.066, 5.618, 13.47], [5.347, 4.935, 7.509], [3.296, 0.862, 11.556], [4.253, 4.158, 8.418], [7.634, 9.181, 19.125], [7.31, 9.97, 7.065], [1.49, 6.439, 9.69], [9.06, 8.266, 10.88], [4.71, 5.647, 6.193], [8.486, 3.168, 10.148], [0.608, 2.029, 7.839], [0.932, 1.259, 5.329], [1.036, 0.612, 10.067], [3.703, 7.352, 7.871], [3.414, 5.001, 10.81], [5.804, 9.42, 7.133], [4.903, 2.805, 10.748], [8.636, 5.669, 11.965], [8.168, 1.87, 6.684], [10.484, 1.517, 9.231], [9.794, 10.191, 6.56], [4.604, 2.201, 13.348], [5.908, 0.475, 11.744], [2.161, 6.995, 12.078], [0.265, 6.257, 5.44], [1.03, 7.616, 7.513], [5.348, 8.243, 6.065], [2.071, 10.156, 6.982], [5.714, 8.797, 8.637], [7.937, 3.423, 7.057], [10.05, 2.749, 10.181], [8.584, 0.428, 7.307], [2.542, 1.187, 10.178], [3.805, 3.716, 9.932], [0.62, 7.023, 12.577], [6.418, 3.913, 6.88], [10.377, 4.962, 6.347], [2.784, 7.264, 5.455], [4.106, 7.383, 10.318], [10.306, 8.314, 11.946], [8.16, 4.391, 11.13], [7.449, 9.93, 15.068], [0.256, 6.779, 8.678], [4.73, 1.593, 11.858], [8.067, 7.052, 11.324], [2.973, 2.084, 6.759], [9.654, 7.734, 9.422], [0.846, 8.879, 5.113], [10.257, 5.734, 12.023], [8.918, 4.305, 6.102], [8.404, 0.641, 14.551], [4.079, 0.442, 24.704], [10.698, 7.439, 23.241], [6.565, 2.19, 22.94], [9.042, 5.679, 20.605], [6.562, 5.689, 22.948], [10.128, 5.557, 18.826], [1.438, 3.868, 17.261], [7.87, 7.356, 20.803], [2.211, 5.696, 19.25], [2.638, 0.437, 20.908], [1.313, 9.188, 22.948], [10.406, 9.222, 19.193], [1.311, 5.69, 22.954], [1.265, 7.561, 19.364], [10.451, 2.178, 19.186], [2.786, 2.19, 24.332], [6.407, 0.348, 19.462], [9.327, 3.938, 24.709], [9.288, 2.195, 22.745], [1.438, 9.12, 15.324], [10.429, 0.449, 21.084], [4.041, 2.197, 22.748], [10.576, 3.087, 15.179], [10.698, 3.94, 23.238], [3.793, 2.155, 20.65], [1.178, 7.391, 17.322], [1.303, 3.825, 19.366], [9.114, 2.168, 20.63], [6.563, 9.189, 22.945], [2.468, 2.146, 19.098], [10.434, 4.013, 21.039], [4.039, 9.188, 22.752], [4.077, 3.939, 24.707], [9.285, 5.689, 22.752], [2.784, 5.688, 24.337], [3.763, 9.208, 20.647], [5.149, 9.208, 19.158], [9.038, 9.186, 20.613], [2.784, 9.188, 24.336], [1.224, 0.436, 19.373], [9.327, 0.442, 24.699], [9.326, 7.44, 24.711], [8.034, 9.188, 24.333], [5.154, 5.729, 19.138], [10.702, 0.44, 23.232], [6.886, 3.938, 24.758], [4.036, 5.689, 22.751], [8.035, 2.19, 24.329], [4.076, 7.439, 24.706], [5.451, 0.44, 23.234], [6.888, 0.442, 24.758], [1.636, 3.938, 24.764], [3.717, 5.715, 20.647], [8.033, 5.688, 24.336], [5.601, 6.841, 14.525], [6.277, 4.036, 19.391], [1.638, 0.441, 24.759], [1.636, 7.442, 24.768], [6.885, 7.44, 24.761], [2.539, 4.011, 14.722], [7.9, 0.502, 20.845], [5.173, 0.394, 21.109], [5.448, 3.939, 23.233], [9.288, 9.186, 22.75], [5.187, 4.021, 21.09], [10.415, 7.324, 20.992], [1.314, 2.191, 22.945], [5.448, 7.437, 23.235], [7.891, 3.902, 20.607], [6.405, 7.518, 19.385], [5.206, 7.458, 21.058], [2.694, 3.895, 20.89], [6.452, 0.553, 17.237], [1.023, 4.244, 15.701], [9.444, 8.209, 16.14], [6.289, 8.274, 16.912], [2.226, 1.214, 14.665], [4.904, 7.82, 15.795], [3.458, 2.488, 14.696], [6.838, 5.558, 14.708], [1.061, 0.236, 15.554], [8.868, 3.654, 17.289], [2.413, 9.218, 19.082], [4.846, 9.588, 15.48], [7.848, 1.948, 18.77], [8.978, 5.283, 17.374], [4.2, 2.304, 16.07], [5.329, 2.196, 19.311], [3.723, 7.092, 16.539], [7.616, 5.761, 16.259], [7.684, 5.753, 18.79], [7.433, 2.286, 17.108], [2.667, 7.488, 20.912], [8.212, 0.846, 12.975], [6.317, 3.456, 17.24], [6.098, 4.172, 14.621], [10.251, 5.632, 16.149], [0.384, 7.606, 15.856], [0.669, 6.926, 14.169], [1.072, 0.544, 17.172]]}, "run_times": ["melt and quench of 2 cells with the learned potential PET-MAD, 64 runs (172 atoms): 2,081 to 5,936 s each on 4 vCPUs (AMD EPYC, Intel Xeon).", "r²SCAN relaxation, 128 runs (172 atoms): 104 to 733 s each on 16 vCPUs (AMD EPYC, Intel Xeon).", "HSE06 single point, 4 runs (172 atoms): 557 to 805 s each on 16 vCPUs (AMD EPYC)."]}